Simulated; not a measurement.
{"formula": "Sr2Pd12Sb7", "space_group": "P-3", "property": "relaxed structure and formation energy", "method": {"name": "r²SCAN", "program": "dft", "known_error": "On compounds other than oxides and halides in our tests, it missed measured formation enthalpies by 0.06 eV per atom and volumes by 1.6% on average. Its competing phases and elements may have used any of our builds. Put on one zero, their energies agreed within 0.13 meV per atom in nine of ten, but about one magnetic run in fifty ended in another state."}, "notes": ["A learned potential took the relaxation's first steps, and DFT finished it. No distortion of lower symmetry was looked for, except any that an order of spins or orbitals brings, so the crystal may be unstable against one.", "The values with spin–orbit coupling rest on a further run, with no atom moved. All the others leave it out.", "The hull is built from a list of measured and predicted phases of these elements, in the same method. Most of those were relaxed by a learned potential and then loosely by DFT, which in a few left the potential's cell as it was.", "In our tests the cohesive energies of 22 transition metals missed by 0.4 eV per atom on average, and a compound carries its elements' errors in proportion.", "The states at the Fermi level are averaged over about 0.1 eV.", "A label such as Pd1 counts that element's sites, in the structure's order.", "The formation energy is relative to fcc Sr (ferromagnetic in r²SCAN, unlike the real metal; the moments lower that metal by about 8 meV per Sr atom), fcc Pd (ferromagnetic in r²SCAN, unlike the real metal; the moments lower that metal by about 10 meV per Pd atom) and rhombohedral Sb."], "values": {"formation_energy_eV_per_atom": -0.624, "energy_above_hull_meV_per_atom": 8, "cohesive_energy_eV_per_atom": 3.99, "band_gap_eV": 0.0, "states_at_fermi_level_per_eV_per_atom": 0.48, "unenhanced_sommerfeld_coefficient_mJ_per_K2_per_mol_of_atoms": 1.12, "density_g_per_cm3": 9.09, "volume_Å3_per_atom": 20.05, "magnetic_order": "none", "formation_energy_with_spin_orbit_eV_per_atom": -0.617, "band_gap_with_spin_orbit_eV": 0.0, "states_at_fermi_level_with_spin_orbit_per_eV_per_atom": 0.48, "dimensions_of_bonding": 3, "is_polar": false, "nearest_neighbours_Å": {"Pd–Sb": 2.64, "Sr–Sb": 3.38}, "neighbours": {"Sr": "6 Sb (3 at 3.38 and 3 at 3.42 Å) and 12 Pd at 3.43 to 3.77 Å", "Pd1": "4 Sb (1 at 2.65, 2 at 2.69 and 1 at 2.75 Å), 5 Pd at 2.89 to 3.31 Å and 3 Sr (1 at 3.43, 1 at 3.54 and 1 at 3.71 Å)", "Pd2": "4 Sb at 2.64 to 2.84 Å, 7 Pd at 2.89 to 3.41 Å and 1 Sr at 3.77 Å", "Sb1": "6 Pd at 2.64 Å [octahedron, angles 81 to 99°]", "Sb2": "7 Pd at 2.65 to 2.84 Å and 2 Sr at 3.38 and 3.42 Å"}, "shortest_distances_of_other_pairs_Å": {"Sb–Sb": 3.94}, "lowest_mixture_of_other_formulas": [{"formula": "SrPd3Sb2", "space_group": "C2/m", "share_of_atoms": 0.571, "formation_energy_eV_per_atom": -0.769, "structure_is_from": "Alexandria"}, {"formula": "Pd2Sb", "space_group": "Cmc2_1", "share_of_atoms": 0.429, "formation_energy_eV_per_atom": -0.446, "structure_is_from": "the Materials Project"}], "energy_above_that_mixture_meV_per_atom": 7}, "structure": {"cell": {"a": 10.556, "c": 4.362}, "sites": [["Sr", "2d", "1/3", "2/3", 0.2617], ["Pd", "6g", 0.0569, 0.4337, 0.74], ["Pd", "6g", 0.1199, 0.2541, 0.2864], ["Sb", "1a", 0, 0, 0], ["Sb", "6g", 0.1082, 0.7059, 0.7681]], "relaxed_in": "r²SCAN", "before_relaxation": {"source": "a calculated one from the Alexandria database", "space_group": "P-3", "cell": {"a": 10.648, "c": 4.376}, "sites": [["Sr", "2d", "1/3", "2/3", 0.2604], ["Pd", "6g", 0.0582, 0.4343, 0.7427], ["Pd", "6g", 0.1208, 0.2556, 0.2819], ["Sb", "1a", 0, 0, 0], ["Sb", "6g", 0.1079, 0.7056, 0.7661]]}}, "notes_on_the_results": {"notes": ["The crystal lies 8 meV per atom above another structure of this formula, one built by analogy with a form of Sr₂Pd₁₂Si₇, in space group P-6. That structure has a formation energy of −0.632 eV per atom and 19.9 Å³ per atom, and is listed with 21 atoms in its primitive cell. On its own mesh of k-points, that structure's gap is zero in r²SCAN.", "The relaxed crystal is itself among the listed phases, one from Alexandria.", "No lower state came from starting with parallel spins."]}, "run_times": {"relaxation_and_ground_state": ["The learned potential PET-MAD, first guess at the structure, which DFT may not use (21 atoms): 12 s on 4 vCPUs (AMD EPYC).", "r²SCAN single point, 2 runs (21 atoms): 21 s (81 k-points, light settings) and 38 s (24 k-points, spin-polarised) on 4 vCPUs (Intel Xeon).", "r²SCAN single point, 3 runs (21 atoms): from 10 s (81 k-points, spin-polarised, light settings) to 36 s (300 k-points) on 16 vCPUs (Intel Xeon), summing to 66 s.", "r²SCAN relaxation (21 atoms, 84 k-points, 5 steps): 26 s on 16 vCPUs (Intel Xeon).", "r²SCAN single point with band energies (21 atoms, 144 k-points, bands at 116 k-points): 85 s on 16 vCPUs (Intel Xeon).", "r²SCAN single point with density of states (21 atoms, 45 k-points, 360-point k-mesh for the density of states): 44 s on 16 vCPUs (Intel Xeon).", "r²SCAN+SOC single point with density of states (21 atoms, 45 k-points, 360-point k-mesh for the density of states): 96 s on 16 vCPUs (Intel Xeon).", "Together these used 89 vCPU-minutes."]}}